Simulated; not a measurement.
{"what": "Decomposition of AlH2Cl in the gas", "formula": "AlH2Cl", "about": "The first step by which one uncharged molecule falls into two, in the gas, which competes with atomic layer deposition. Routes of several steps, chains of radicals, reactions between molecules and those on surfaces weren't searched, and any of them can be far faster. The molecule is a precursor, a co-reactant or a possible by-product of a cycle that deposits a conductor, and may never have been made. Formulas show which atoms are joined, and no multiple bonds.", "method": {"program": "The DFT code, in Gaussian basis sets, with all electrons and scalar relativity (X2C), but for the values that are marked as in plane waves.", "search": "The learned potential OrbMol-v2 searched each species' shapes, conformers and spins. It also ranked the breaking of every bond outside a ring, and the usual eliminations, in which an atom or group moves through a ring of up to six to another that then leaves. It sought the saddles of up to six with low products. DFT followed the loss of each ligand from a metal, and what the potential found likeliest of the rest. Retro-ene steps, those that break two bonds of a ring, and most within one alkyl group weren't searched.", "structures": "The lowest few forms of each low spin, and the saddles, were relaxed in PBE0-D3(BJ), which also gave the harmonic vibrations. That used x2c-TZVPPall on C and H, and the energies' basis on other atoms.", "energies": "Single points on those structures, each with a search for lower electronic states, in x2c-TZVPPall (quadruple zeta from K on) with added diffuse functions, and with no counterpoise correction. Open shells are unrestricted, and so is a singlet where that lowers it. Each species has the spin that is lowest in ωB97M-V, which is the main method, and a saddle has the molecule's. ωB97M(2) is a double hybrid, which can fail badly for a partly filled d shell.", "CCSD(T)": "On restricted Hartree–Fock orbitals, in x2c-TZVPPall, plus MP2's change on going to x2c-QZVPPall with added diffuse functions. Hf to Hg instead have cc-pwCVTZ-PP and cc-pwCVQZ-PP, with core potentials. The valence is correlated, with any shells just under it. It isn't extrapolated to a complete basis.", "plane_waves": "Four functionals that are used on metals' surfaces are shown for comparison, and enter no rate. They are PAW single points on the same structures and spins, with 10 Å or more between periodic images, and cutoffs centred on 510 or 570 eV. RPBE has no dispersion, and optB88-vdW is close kin to rev-vdW-DF2, so their agreement shows little.", "thermal_terms": "An ideal gas of rigid rotors with unscaled harmonic vibrations, in one conformer. The entropy of modes under about 100 cm⁻¹ is damped by Grimme's formula. All the methods share these terms, and the spin–orbit shift.", "charges_and_bond_orders": "Intrinsic charges come from the DFT code's own form of intrinsic atomic orbitals, and bond orders are Wiberg–Mayer indices in similar orbitals.", "rates": "A channel with a saddle has transition-state theory's rate, with no tunnelling. One without is a rough ceiling, as no path was calculated: the equilibrium constant, times the rate at which its products would rejoin at every collision of hard spheres 5 Å across. That ceiling and kT/h cap every channel. A barrier to rejoining, a change of spin or the need to line up can make the real rate lower by powers of ten. Each is then slowed to 100 Pa of N2 by Lindemann and Hinshelwood's formula, with strong collisions and harmonic states. They're forward rates alone, and an error of 10 kJ/mol changes one 8-fold at 300 °C. The shared entropies' error can be tenfold too, and isn't in the spread."}, "check_against_measurements": "A check on 9 measured activation energies (of β-hydride elimination from alkyls of B, Al and Ga, and of the decay of SiH4, Si2H6 and GeH4) missed its marks, as only 5 gave a saddle in PBE0. With ωB97M-V added for such saddles, 9 of the same cases give one, and ωB97M-V is off by a mean of 10 kJ/mol (6.3%), and most on Si2H6, whose saddle lies under its products. Its changes between like molecules are 83% off, and too few are clear for a verdict. On 36 measured main-group bond enthalpies (nearly all to H, halogens or alkyls, and none of them to Ga or In), ωB97M-V is off by a mean of 10 kJ/mol (3.1%), and passes the marks that were set beforehand. Against 5 measured rates of silanes' and aluminium alkyls' eliminations at high pressure, the rates were off by a mean factor of 18.1 in ωB97M-V, 19.8 in PBE0-D3(BJ) and 86.0 in r²SCAN-D4. As free-energy barriers, in ωB97M-V, 8 differences between them of over 0.2 eV (0.68 on average) were 29% off, and 100% had the right sign. So ωB97M-V missed our pass mark (tenfold, with differences under 50% off and 85% right in sign). No transition metal's rate was checked, nor the slowing at low pressure.", "searched": {"starts_of_the_molecule": 20, "channels_ranked_by_the_learned_potential": 4, "saddles_sought": 2, "saddles_that_it_found": 2}, "doubts": ["Some of these results are doubtful; see the notes after them."], "channels": [{"reaction": "AlH2Cl → AlH + HCl", "how": "Cl and H join and leave the same Al", "products_less_the_molecule": {"enthalpy_at_298_K_kJ_per_mol": {"ωB97M-V": 270.7, "PBE0-D3(BJ)": 277.1, "r²SCAN-D4": 297.4, "ωB97M(2)": 271.7, "CCSD(T)": 271.1}, "agreement": "They agree on its sign, and span 27 kJ/mol, or 10% of ωB97M-V's.", "the_same_in_plane_waves": {"rev-vdW-DF2": 264.1, "r²SCAN+rVV10": 298.8, "optB88-vdW": 268.8, "RPBE": 254.4}, "PBE0-D3(BJ)_entropy_at_298_K_and_1_bar_J_per_mol_K": 121}, "saddle": {"notes": "It's the lowest of 16 tries with the learned potential, refined in PBE0-D3(BJ). It was followed downhill to both sides in PBE0-D3(BJ).", "over_the_molecule": {"enthalpy_at_298_K_kJ_per_mol": {"ωB97M-V": 299.9, "PBE0-D3(BJ)": 280.5, "r²SCAN-D4": 282.6, "ωB97M(2)": 306.8, "CCSD(T)": 301.3}, "agreement": "They agree on its sign, and span 26 kJ/mol, or 9% of ωB97M-V's.", "the_same_in_plane_waves": {"rev-vdW-DF2": 254.9, "r²SCAN+rVV10": 282.6, "optB88-vdW": 261.4, "RPBE": 254.3}, "PBE0-D3(BJ)_entropy_at_298_K_and_1_bar_J_per_mol_K": 12}, "in_PBE0-D3(BJ)": {"imaginary_wavenumber_cm⁻¹": 816, "breaking": [{"bond": "Al–Cl", "length_Å": 2.578, "PBE0_order": 0.66}, {"bond": "Al–H", "length_Å": 1.747, "PBE0_order": 0.57}], "forming": [{"bond": "Cl–H", "length_Å": 1.562, "PBE0_order": 0.41}], "atoms_Å": "Al 0.000 0.000 0.000; Cl 2.205 0.302 -1.302; H 1.542 -0.744 -0.350; H -0.747 1.368 -0.388"}}, "forward_rate_at_300_°C": {"log10_per_s_in_100_Pa_of_N2": {"ωB97M-V": -15.7, "PBE0-D3(BJ)": -14.1, "r²SCAN-D4": -15.1, "ωB97M(2)": -16.3, "CCSD(T)": -15.8}, "in_ωB97M-V": {"at_high_pressure": {"log10_per_s": -13.6, "Arrhenius_energy_kJ_per_mol": 304, "log10_of_the_prefactor_per_s": 14.1}, "log10_of_the_share_of_10_Pa_of_this_reactant_that_this_step_alone_would_split_at_equilibrium": -7.2}}}, {"reaction": "AlH2Cl → AlCl + H2", "how": "H and H join and leave the same Al", "products_less_the_molecule": {"enthalpy_at_298_K_kJ_per_mol": {"ωB97M-V": 60.3, "PBE0-D3(BJ)": 71.0, "r²SCAN-D4": 81.3, "ωB97M(2)": 63.4, "CCSD(T)": 66.3}, "agreement": "They agree on its sign, and span 21 kJ/mol, or 35% of ωB97M-V's.", "the_same_in_plane_waves": {"rev-vdW-DF2": 52.7, "r²SCAN+rVV10": 81.1, "optB88-vdW": 54.7, "RPBE": 50.0}, "PBE0-D3(BJ)_entropy_at_298_K_and_1_bar_J_per_mol_K": 105}, "saddle": {"notes": "It's the lowest of 16 tries with the learned potential, refined in PBE0-D3(BJ). It was followed downhill to both sides in PBE0-D3(BJ).", "over_the_molecule": {"enthalpy_at_298_K_kJ_per_mol": {"ωB97M-V": 323.9, "PBE0-D3(BJ)": 301.6, "r²SCAN-D4": 296.3, "ωB97M(2)": 334.7, "CCSD(T)": 314.3}, "agreement": "They agree on its sign, and span 38 kJ/mol, or 12% of ωB97M-V's.", "the_same_in_plane_waves": {"rev-vdW-DF2": 283.4, "r²SCAN+rVV10": 295.5, "optB88-vdW": 289.2, "RPBE": 282.8}, "PBE0-D3(BJ)_entropy_at_298_K_and_1_bar_J_per_mol_K": 12}, "in_PBE0-D3(BJ)": {"imaginary_wavenumber_cm⁻¹": 1297, "breaking": [{"bond": "Al–H", "length_Å": 1.833, "PBE0_order": 0.67}, {"bond": "Al–H", "length_Å": 1.586, "PBE0_order": 0.76}], "forming": [{"bond": "H–H", "length_Å": 1.407, "PBE0_order": 0.18}], "atoms_Å": "Al 0.000 0.000 0.000; Cl 2.032 -0.044 -0.514; H 0.050 -1.265 1.325; H -1.129 -0.601 0.938"}}, "forward_rate_at_300_°C": {"log10_per_s_in_100_Pa_of_N2": {"ωB97M-V": -17.7, "PBE0-D3(BJ)": -15.8, "r²SCAN-D4": -15.4, "ωB97M(2)": -18.6, "CCSD(T)": -16.9}, "in_ωB97M-V": {"at_high_pressure": {"log10_per_s": -15.8, "Arrhenius_energy_kJ_per_mol": 329, "log10_of_the_prefactor_per_s": 14.1}, "log10_of_the_share_of_10_Pa_of_this_reactant_that_this_step_alone_would_split_at_equilibrium": 0.0}}}, {"reaction": "AlH2Cl → AlHCl + H", "how": "a ligand leaves the metal", "products_less_the_molecule": {"enthalpy_at_298_K_kJ_per_mol": {"ωB97M-V": 356.1, "PBE0-D3(BJ)": 330.2, "r²SCAN-D4": 333.8, "ωB97M(2)": 352.7, "CCSD(T)": 352.9}, "agreement": "They agree on its sign, and span 26 kJ/mol, or 7% of ωB97M-V's.", "the_same_in_plane_waves": {"rev-vdW-DF2": 339.4, "r²SCAN+rVV10": 333.0, "optB88-vdW": 340.0, "RPBE": 319.7}, "PBE0-D3(BJ)_entropy_at_298_K_and_1_bar_J_per_mol_K": 120}, "ceiling_on_the_forward_rate_at_300_°C": {"log10_per_s_in_100_Pa_of_N2": {"ωB97M-V": -20.1, "PBE0-D3(BJ)": -17.9, "r²SCAN-D4": -18.2, "ωB97M(2)": -19.8, "CCSD(T)": -19.8}, "in_ωB97M-V": {"at_high_pressure": {"log10_per_s": -15.6, "Arrhenius_energy_kJ_per_mol": 356, "log10_of_the_prefactor_per_s": 16.9}, "log10_of_the_share_of_10_Pa_of_this_reactant_that_this_step_alone_would_split_at_equilibrium": -11.1}}}, {"reaction": "AlH2Cl → AlH2 + Cl", "how": "a ligand leaves the metal", "products_less_the_molecule": {"enthalpy_at_298_K_kJ_per_mol": {"ωB97M-V": 510.0, "PBE0-D3(BJ)": 489.5, "r²SCAN-D4": 494.3, "ωB97M(2)": 502.4, "CCSD(T)": 497.7}, "agreement": "They agree on its sign, and span 21 kJ/mol, or 4% of ωB97M-V's.", "the_same_in_plane_waves": {"rev-vdW-DF2": 486.1, "r²SCAN+rVV10": 494.7, "optB88-vdW": 483.5, "RPBE": 466.3}, "spin–orbit_shift_within_those_kJ_per_mol (only degenerate radicals' and atoms' first-order lowering)": -3.7, "PBE0-D3(BJ)_entropy_at_298_K_and_1_bar_J_per_mol_K": 125}, "ceiling_on_the_forward_rate_at_300_°C": {"log10_per_s_in_100_Pa_of_N2": {"ωB97M-V": -33.5, "PBE0-D3(BJ)": -31.7, "r²SCAN-D4": -32.1, "ωB97M(2)": -32.8, "CCSD(T)": -32.4}, "in_ωB97M-V": {"at_high_pressure": {"log10_per_s": -29.9, "Arrhenius_energy_kJ_per_mol": 509, "log10_of_the_prefactor_per_s": 16.4}, "log10_of_the_share_of_10_Pa_of_this_reactant_that_this_step_alone_would_split_at_equilibrium": -17.9}}}], "these_channels_together": {"conditions": "10 Pa of the vapour in 100 Pa of N2. In ωB97M-V at 300 °C the fastest is AlH2Cl → AlH + HCl, which has the rate of its saddle. It's for single molecules, with no oligomer counted.", "fastest_of_them_at_300_°C": "the same in every method", "log10_of_the_forward_rate_per_s": {"100 °C": {"ωB97M-V": -30.2, "PBE0-D3(BJ)": -27.6, "r²SCAN-D4": -29.1, "ωB97M(2)": -31.1, "CCSD(T)": -30.4}, "200 °C": {"ωB97M-V": -21.4, "PBE0-D3(BJ)": -19.4, "r²SCAN-D4": -20.5, "ωB97M(2)": -22.1, "CCSD(T)": -21.5}, "300 °C": {"ωB97M-V": -15.7, "PBE0-D3(BJ)": -14.1, "r²SCAN-D4": -14.9, "ωB97M(2)": -16.3, "CCSD(T)": -15.8}, "400 °C": {"ωB97M-V": -11.8, "PBE0-D3(BJ)": -10.4, "r²SCAN-D4": -11.0, "ωB97M(2)": -12.3, "CCSD(T)": -11.8}}, "spread_across_methods_in_powers_of_ten": {"100 °C": 3.5, "200 °C": 2.7, "300 °C": 2.2, "400 °C": 1.9}, "°C_at_which_the_forward_rate_reaches_0.01_per_s": {"ωB97M-V": "over 800", "PBE0-D3(BJ)": "over 800", "r²SCAN-D4": "over 800", "ωB97M(2)": "over 800", "CCSD(T)": "over 800"}, "°C_at_which_AlH2Cl → AlH + HCl_alone_would_split_1%_of_10_Pa_of_its_reactant_at_equilibrium": {"ωB97M-V": 715, "PBE0-D3(BJ)": 735, "r²SCAN-D4": "over 800", "ωB97M(2)": 715, "CCSD(T)": 715}}, "species": [{"species": "AlH2Cl", "spin_in_ωB97M-V": "singlet", "in_PBE0-D3(BJ)": {"ligands": [{"ligand": "Cl", "count": 1, "distances_Å": {"Al–Cl": [2.097]}, "summed_bond_order": 0.97, "intrinsic_charge_e": -0.38}, {"ligand": "H", "count": 2, "distances_Å": {"Al–H": [1.574]}, "summed_bond_order": 0.9, "intrinsic_charge_e": -0.23}], "centre's_charge_e": {"intrinsic": 0.85, "Bader": 2.27}, "dipole_moment_D": 1.29, "highest_filled_level_eV": -8.59, "orbital_gap_eV": 6.91, "zero_point_energy_kJ_per_mol": 37.8, "entropy_at_298_K_J_per_mol_K": 253, "atoms_Å": "Al 0.000 0.000 0.000; Cl 1.574 0.706 -1.193; H 0.162 -1.426 0.646; H -1.251 0.938 0.178"}}, {"species": "AlHCl", "spin_in_ωB97M-V": "doublet", "in_PBE0-D3(BJ)": {"ligands": [{"ligand": "Cl", "count": 1, "distances_Å": {"Al–Cl": [2.112]}, "summed_bond_order": 1.01, "intrinsic_charge_e": -0.38}, {"ligand": "H", "count": 1, "distances_Å": {"Al–H": [1.601]}, "summed_bond_order": 0.91, "intrinsic_charge_e": -0.21}], "centre's_charge_e": {"intrinsic": 0.58, "Bader": 1.51}, "atoms_Å": "Al 0.000 0.000 0.000; Cl 1.358 1.402 0.808; H -1.000 0.568 -1.114"}}, {"species": "H", "spin_in_ωB97M-V": "doublet"}, {"species": "AlH2", "spin_in_ωB97M-V": "doublet", "in_PBE0-D3(BJ)": {"ligands": [{"ligand": "H", "count": 2, "distances_Å": {"Al–H": [1.601]}, "summed_bond_order": 0.94, "intrinsic_charge_e": -0.22}], "centre's_charge_e": {"intrinsic": 0.43, "Bader": 1.45}, "atoms_Å": "Al 0.000 0.000 0.000; H 0.896 1.289 0.314; H -1.083 0.102 -1.176"}}, {"species": "Cl", "spin_in_ωB97M-V": "doublet"}, {"species": "AlH", "spin_in_ωB97M-V": "singlet", "in_PBE0-D3(BJ)": {"ligands": [{"ligand": "H", "count": 1, "distances_Å": {"Al–H": [1.665]}, "summed_bond_order": 0.94, "intrinsic_charge_e": -0.26}], "centre's_charge_e": {"intrinsic": 0.26, "Bader": 0.78}, "atoms_Å": "Al 0.000 0.000 0.000; H 0.126 -0.850 1.426"}}, {"species": "HCl", "spin_in_ωB97M-V": "singlet", "in_PBE0-D3(BJ)": {"bond_lengths_Å": {"Cl–H": [1.28]}, "atoms_Å": "Cl 0.000 0.000 0.000; H -1.251 0.157 -0.211"}}, {"species": "AlCl", "spin_in_ωB97M-V": "singlet", "in_PBE0-D3(BJ)": {"ligands": [{"ligand": "Cl", "count": 1, "distances_Å": {"Al–Cl": [2.147]}, "summed_bond_order": 1.04, "intrinsic_charge_e": -0.4}], "centre's_charge_e": {"intrinsic": 0.4, "Bader": 0.85}, "atoms_Å": "Al 0.000 0.000 0.000; Cl 1.008 1.030 1.591"}}, {"species": "H2", "spin_in_ωB97M-V": "singlet", "in_PBE0-D3(BJ)": {"bond_lengths_Å": {"H–H": [0.74]}, "atoms_Å": "H 0.000 0.000 0.000; H -0.017 0.678 -0.309"}}], "relaxed_again_in_plane_waves": {"method": "From the same search, relaxed in rev-vdW-DF2 with the spin held, and with vibrations by finite differences. Its entropy is harmonic, at 1 bar, with softer modes raised to 50 cm⁻¹.", "species": [{"species": "AlH2Cl", "in_rev-vdW-DF2": {"spin": "singlet", "entropy_at_298_K_J_per_mol_K": 254, "wavenumbers_cm⁻¹_(imaginary_as_negative)": "496 504 576 759 1912 1931"}}]}, "notes_on_the_results": {"doubts": ["The DFT code warned of the saddle of AlH2Cl → AlCl + H2 in ωB97M-V (changed spin), so that method's value is less sure.", "The DFT code warned of the saddle of AlH2Cl → AlCl + H2 in ωB97M(2) (changed spin), so that method's value is less sure.", "The DFT code warned of the saddle of AlH2Cl → AlCl + H2 in r²SCAN-D4 (changed spin), so that method's value is less sure."]}, "run_times": ["search over shapes, conformers and spins, with the learned potential OrbMol-v2, 7 runs (2 to 4 atoms): 6 to 15 s each on 4 vCPUs (AMD EPYC, Intel Xeon).", "rev-vdW-DF2 relaxations and vibrations in plane waves, in the DFT code (4 atoms): 282 s on 8 vCPUs (AMD EPYC).", "single points in four functionals in plane waves, in the DFT code, 12 runs (1 to 4 atoms): 42 to 293 s each on 8 vCPUs (AMD EPYC).", "PBE0-D3(BJ) relaxations and vibrations, in the DFT code, 9 runs (1 to 4 atoms): 3 to 43 s each on 4 vCPUs (AMD EPYC).", "single points in four functionals, with PBE0's charges and bond orders, in the DFT code, 11 runs (1 to 4 atoms): 4 to 27 s each on 4 vCPUs (AMD EPYC).", "survey of the ways to fall apart, with the learned potential OrbMol-v2 (4 atoms): 22 s on 4 vCPUs (AMD EPYC).", "CCSD(T) in a triple-zeta basis, and MP2 in a quadruple-zeta one, in the DFT code, 11 runs (1 to 4 atoms): 2 to 12 s each on 4 vCPUs (AMD EPYC).", "search for a saddle point, with the learned potential OrbMol-v2, 2 runs (4 atoms): 58 to 60 s each on 4 vCPUs (AMD EPYC).", "PBE0-D3(BJ) saddle search and vibrations, in the DFT code, 2 runs (4 atoms): 43 to 68 s each on 4 vCPUs (AMD EPYC)."]}